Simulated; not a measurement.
{"formula": "Sr3P3N7", "space_group": "P2/c", "property": "refractive index and optical absorption", "method": {"name": "r²SCAN by independent particles, moved to HSE06's gap, without excitons, local fields, phonons or spin–orbit coupling", "program": "dft", "known_error": "In our tests on 54 crystals with direct gaps over 1.2 eV, it missed the refractive index measured below the gap by 3% on average, while Abbe numbers were about a quarter too high, and absorption near the edge was often only half the measured."}, "notes": ["Coordinates of k are in the reciprocal axes of the conventional cell.", "The remaining notes are on the crystal's structure and ground state.", "The gap in r²SCAN is typically 20 to 30% too narrow, by our tests."], "structure": {"cell": {"a": 6.897, "b": 7.439, "c": 7.09, "beta": 104.86}, "sites": [["Sr", "2e", 0, 0.0387, 0.25], ["Sr", "4g", 0.2371, 0.3964, 0.9497], ["P", "2f", 0.5, 0.1313, 0.25], ["P", "4g", 0.3257, 0.2068, 0.5754], ["N", "2f", 0.5, 0.7004, 0.25], ["N", "4g", 0.1094, 0.283, 0.5694], ["N", "4g", 0.3267, 0.014, 0.0996], ["N", "4g", 0.3826, 0.2669, 0.3667]], "relaxed_in": "r²SCAN", "starting_structure": "a calculated one from the Open Quantum Materials Database"}, "values": {"refractive_index_at_long_wavelengths": 2.04, "electronic_permittivity": 4.14, "refractive_index_at_589_nm": 2.08, "refractive_index_at_589_nm_by_polarisation": {"at 4° from c": 2.06, "along b": 2.06, "nearly perpendicular to the bc plane": 2.11}, "birefringence_at_long_wavelengths": 0.05, "birefringence_at_589_nm": 0.056, "abbe_number": 35, "onset_of_direct_absorption_at_1_per_μm_eV": 4.68, "onset_above_band_gap_eV": 0.14, "onset_of_direct_absorption_at_10_per_μm_eV": 5.51, "direct_absorption_at_589_nm_per_μm": 0, "efficiency_of_an_ideal_solar_cell_0.5_μm_thick_by_direct_absorption_percent": 0.0}, "ground_state": {"method": "r²SCAN", "program": "dft", "energy_above_hull_meV_per_atom": 0, "magnetic_order": "none"}, "notes_on_the_results": {"notes": ["Every transition is moved up by 0.81 eV, which makes the least direct gap 4.66 eV, as in HSE06. The band gap in HSE06 is 4.54 eV, and without phonons nothing is absorbed between the two.", "The transition across r²SCAN's least direct gap, at a point near k = (0.06, 0, 0.44), is weak: its Kane energy 2|p|²/m is 0.62 eV, as a mean over polarisations. That is summed over the 2 transitions within about 0.03 eV of the lowest. The first transition at that point whose mean Kane energy is 1 eV or more lies 1.17 eV higher.", "Some polarisation reaches 1 per μm at 4.66 eV, and at 5.00 eV all of them do, a spread of 0.33 eV. The first polarisation lies at 19° from a and the last along b, 90° apart.", "Up to 12 eV, the mean ε₂, smoothed, has a peak of 5.5 at 9.3 eV.", "The onsets share the error of HSE06's gap. In our tests on crystals other than halides to which it gave 4 to 6 eV, HSE06 missed 14 measured band gaps by 0.4 eV on average, nearly always too narrow, and 28 edges of absorption by as much, either way."]}, "run_times": {"this_property": ["HSE06 single point with band energies (26 atoms, 20 k-points, bands at 9 k-points): 36 s on 16 vCPUs (AMD EPYC).", "r²SCAN single point with independent-particle optics, 2 runs (26 atoms, 48 k-points): 28 s (1 k-point for the optics, 75 empty bands) and 14 min (107 empty bands) on 4 vCPUs (AMD EPYC).", "Together these used 68 vCPU-minutes."]}}